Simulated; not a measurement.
{"material": "A free film of antipolar orthorhombic (Pbca) ZrO2 with (001) faces, 6 layers of cations thick, at its crystal's own lattice, bare, doped with 1 × (2 N for O and 1 O vacancy) in the cell", "series": ["A free film of ZrO2, 6 layers of cations thick, with 4 in each, at its crystal's own lattice, doped with 1 × (2 N for O and 1 O vacancy) in the cell. What changes is the phase and its face.", "A free film of a compound in the phase antipolar orthorhombic (Pbca) with (001) faces, 6 layers of cations thick, at its crystal's own lattice, bare, doped with 1 × (2 N for O and 1 O vacancy) in the cell. What changes is the compound.", "A free film of antipolar orthorhombic (Pbca) ZrO2 with (001) faces, 6 layers of cations thick, at its crystal's own lattice, bare, doped with 1 × (a dopant's neutral group) in the cell. What changes is the dopant."], "method": "Plane-wave PAW DFT in VASP 6.6.1, with static nuclei and a 600 eV cutoff, on a neutral periodic film of Zr24O45N2 with 14 Å of vacuum and a dipole correction. It was cut from the crystal's r²SCAN+rVV10 structure (indexed on a cell of 10.068, 5.263 and 5.085 Å at 90.0°, 90.0° and 90.0°), with a face of 5.263 × 10.068 Å at 90.0°. Energies are on a 2×1 k-mesh that is shifted off Γ. Levels are on a 2×2 one with Γ, which can miss a band's edge, and so are HSE06's energies, as differences from r²SCAN+rVV10's. One-shot HSE06 is HSE06's energy and levels on r²SCAN+rVV10's orbitals, without self-consistency. There is no vibrational energy, substrate or electrode. The cell has 24 cation sites, 4 in each layer, so the dopants aren't dilute. At each depth the learned potential PET-MAD, with an electrostatic term of ours, searched their sites and surroundings, from the undoped film's r²SCAN+rVV10 structure. Both faces are grooved, as each outer plane has only half of its cations, in ridges. The layers here are equal groups of cations in order of height, so the top one is the ridge and half of the plane under it, and the second has the rest of that plane and half of the next. The middle has that one's other half, so a dopant there can lie as near a face as one in the second layer. Depths count from halfway up the ridge. The dopants stay in the named layers of cations, or for an anion beside them, and anything that only balances their charge may lie about a layer further. The middle is only 2 layers under a face's, so it isn't the bulk. It is both central layers, which dopants may share, so the sign of the vacuum's step there can depend on which the search took. r²SCAN+rVV10 relaxed the lowest few, with every atom free and steps from PET-MAD, and the other functionals' values are single points on the lowest that keeps the phase, or failing that the lowest. For the solution energy the undoped film takes up 2 NH3 and gives off 3 H2O, with molecules as free ones at 0 K. By our own mark, a doped film keeps its phase if the bonds of the half of its cations that lie furthest from the dopants are, as vectors, within 0.16 Å of the undoped film's on average.", "known_errors": ["r²SCAN+rVV10's segregation energies, against 4 estimated from annealed surfaces (Y in ZrO2 and Al2O3, Ca in MgO and Mg in Al2O3): 143% off on average (our mark is 50%), and 3 are too large in size; 4 of 4 have the right sign. This missed our marks. Their trends across dopants, and the solution energies, are unchecked.", "The crystals' ionisation energies in HSE06, one-shot or self-consistent, against 9 from photoemission on oxides and GaN: 7% off on average (our mark is 10%), and 3 are too large in size; the changes between them are 71% off (mark 50%), and 24 of 27 go the right way. This missed our marks.", "A search with twice the effort, from another seed, found a lower form, by over 0.05 eV a cell, in 3 of 35 of the dopants' depths that keep their phase. The largest gain was 1.05 eV a cell, or 70% of their mean solution energy.", "In PBEsol, Quantum ESPRESSO's energies for each area differ from VASP's by 1.1% on average, in 82 of our bare films.", "On average over the 319 of our bare ZrO2 films that had both, one-shot HSE06 differs from self-consistent HSE06 by 0.2% in the energy for each area, +0.05 eV (+0.6%) in the ionisation energy and +0.12 eV (+2.4%) in the gap.", "A dopant's own empty level may be further off. One-shot gaps are wider than self-consistent ones by 10% in TiO2, 32% in CeO2, and within 5% of them in our other compounds that had both.", "A doped film often has several nearly tied forms, and which is lowest can change the vacuum's step by 1 eV, or as much as its whole size."], "doubts": ["Some of these results are doubtful; see the notes after them."], "thickness_at_the_crystal's_density_nm": 1.53, "segregation_energy_eV_per_N": {"about": "The film's energy with the dopants there, over that with them in its middle.", "in the top layer": {"r²SCAN+rVV10": -1.002, "r²SCAN": -0.952, "PBEsol": -0.886, "LDA": -0.943, "one-shot HSE06": -0.931, "methods_agree_on_the_sign": "yes"}, "in the second layer": {"r²SCAN+rVV10": -0.534, "r²SCAN": -0.523, "PBEsol": -0.49, "LDA": -0.493, "one-shot HSE06": -0.547, "methods_agree_on_the_sign": "yes"}}, "about_the_edges": "Against the vacuum beside each face. The film's own edges are its last filled and first empty levels, wherever in the film they lie.", "the_undoped_film's_own_edges_eV": {"r²SCAN+rVV10": {"top": {"ionisation_energy": 7.11, "electron_affinity": 3.35}, "bottom": {"ionisation_energy": 7.11, "electron_affinity": 3.35}, "gap": 3.77}, "one-shot HSE06": {"top": {"ionisation_energy": 7.86, "electron_affinity": 2.93}, "bottom": {"ionisation_energy": 7.86, "electron_affinity": 2.93}, "gap": 4.94}}, "about_the_sites": "Coordinations are Hoppe's effective ones, with their weighted bond lengths, and charges are Bader's. A vacancy's place is the undoped film's O site that is left over when the others are paired with the doped film's anions. Those often move so that two or more sites share the vacancy, and another of them, a few Å away, could then as well have been given.", "with_the_dopants": {"in the top layer": {"search": "PET-MAD relaxed 891 starts, of which 0 left the phase, and r²SCAN+rVV10 relaxed 1.", "r²SCAN+rVV10_change_in_the_bonds_far_from_them_A": 0.0, "that_change_in_each_layer_from_the_top_A": [0.37, 0.11, 0.03, 0.01, 0.0, 0.0], "solution_energy_eV_per_N": {"r²SCAN+rVV10": 2.145, "r²SCAN": 2.104, "PBEsol": 1.851, "LDA": 2.039, "one-shot HSE06": 1.857, "methods_agree_on_the_sign": "yes"}, "change_from_the_undoped_film_in_the_top's_vacuum_over_the_bottom's_eV": {"r²SCAN+rVV10": -1.03, "r²SCAN": -1.04, "PBEsol": -0.95, "LDA": -0.95}, "the_film's_own_edges_eV": {"r²SCAN+rVV10": {"top": {"ionisation_energy": 5.85, "electron_affinity": 2.38}, "bottom": {"ionisation_energy": 6.89, "electron_affinity": 3.42}, "gap": 3.47}, "one-shot HSE06": {"top": {"ionisation_energy": 6.39, "electron_affinity": 2.03}, "bottom": {"ionisation_energy": 7.43, "electron_affinity": 3.07}, "gap": 4.36}}, "r²SCAN+rVV10_sites": [{"what": "N", "depth_under_the_top_layer_A": 0.32, "as": "1 N on 4 cations at 2.12 Å, -1.61 e"}, {"what": "N", "depth_under_the_top_layer_A": -0.19, "distances_to_those_before_A": [2.67], "as": "1 N on 4 cations at 2.15 Å, -1.73 e"}, {"what": "O vacancy", "depth_under_the_top_layer_A": -2.14, "distances_to_those_before_A": [3.37, 2.03]}]}, "in the second layer": {"search": "PET-MAD relaxed 1202 starts, of which 0 left the phase, and r²SCAN+rVV10 relaxed 3. Of PET-MAD's starts, 1 came from the forms that like dopants or hosts take. The others ended +0.05 and +0.10 eV from this one.", "r²SCAN+rVV10_change_in_the_bonds_far_from_them_A": 0.02, "that_change_in_each_layer_from_the_top_A": [0.54, 0.44, 0.18, 0.04, 0.02, 0.01], "solution_energy_eV_per_N": {"r²SCAN+rVV10": 2.612, "r²SCAN": 2.533, "PBEsol": 2.247, "LDA": 2.488, "one-shot HSE06": 2.241, "methods_agree_on_the_sign": "yes"}, "change_from_the_undoped_film_in_the_top's_vacuum_over_the_bottom's_eV": {"r²SCAN+rVV10": -0.12, "r²SCAN": -0.11, "PBEsol": -0.09, "LDA": -0.1}, "the_film's_own_edges_eV": {"r²SCAN+rVV10": {"top": {"ionisation_energy": 7.0, "electron_affinity": 3.42}, "bottom": {"ionisation_energy": 7.12, "electron_affinity": 3.54}, "gap": 3.58}, "one-shot HSE06": {"top": {"ionisation_energy": 7.75, "electron_affinity": 3.0}, "bottom": {"ionisation_energy": 7.87, "electron_affinity": 3.12}, "gap": 4.75}}, "r²SCAN+rVV10_sites": [{"what": "N", "depth_under_the_top_layer_A": 2.28, "as": "1 N on 4 cations at 2.16 Å, -1.69 e"}, {"what": "N", "depth_under_the_top_layer_A": 2.41, "distances_to_those_before_A": [5.45], "as": "1 N on 4 cations at 2.12 Å, -1.67 e"}, {"what": "O vacancy", "depth_under_the_top_layer_A": -0.18, "distances_to_those_before_A": [3.45, 5.51]}]}, "in the middle": {"search": "PET-MAD relaxed 1193 starts, of which 77 left the phase, and r²SCAN+rVV10 relaxed 5. Of PET-MAD's starts, 1 came from the forms that like dopants or hosts take. The others ended +0.02 (out of the phase), +0.02 (out of the phase), +0.14 and +0.18 eV from this one.", "r²SCAN+rVV10_change_in_the_bonds_far_from_them_A": 0.13, "that_change_in_each_layer_from_the_top_A": [0.03, 0.07, 0.22, 0.32, 0.29, 0.33], "solution_energy_eV_per_N": {"r²SCAN+rVV10": 3.147, "r²SCAN": 3.056, "PBEsol": 2.737, "LDA": 2.981, "one-shot HSE06": 2.788, "methods_agree_on_the_sign": "yes"}, "change_from_the_undoped_film_in_the_top's_vacuum_over_the_bottom's_eV": {"r²SCAN+rVV10": 1.1, "r²SCAN": 1.12, "PBEsol": 1.02, "LDA": 1.02}, "the_film's_own_edges_eV": {"r²SCAN+rVV10": {"top": {"ionisation_energy": 7.11, "electron_affinity": 3.54}, "bottom": {"ionisation_energy": 6.0, "electron_affinity": 2.43}, "gap": 3.57}, "one-shot HSE06": {"top": {"ionisation_energy": 7.79, "electron_affinity": 3.12}, "bottom": {"ionisation_energy": 6.68, "electron_affinity": 2.01}, "gap": 4.67}}, "r²SCAN+rVV10_sites": [{"what": "O vacancy", "depth_under_the_top_layer_A": 9.31}, {"what": "N", "depth_under_the_top_layer_A": 7.35, "distances_to_those_before_A": [4.24], "as": "1 N on 4 cations at 2.12 Å, -1.63 e"}, {"what": "N", "depth_under_the_top_layer_A": 7.62, "distances_to_those_before_A": [3.15, 5.02], "as": "1 N on 4 cations at 2.13 Å, -1.64 e"}]}}, "r²SCAN+rVV10_structure_with_the_dopants_in_the_top_layer": {"cell_A": [[5.263, 0.0, 0.0], [0.0, 10.068, 0.0], [0.0, 0.0, 30.6]], "fractional_positions": {"O": "0.2251 0.7477 0.7719; 0.7558 0.4856 0.7070; 0.2061 0.0063 0.7054; 0.2407 0.4840 0.7049; 0.6892 0.0117 0.7047; 0.1274 0.2092 0.6440; 0.6313 0.2893 0.6439; 0.7834 0.5225 0.6219; 0.2583 0.4776 0.6212; 0.2733 0.9753 0.6211; 0.7484 0.0239 0.6207; 0.8839 0.7901 0.6033; 0.3988 0.7063 0.5981; 0.3901 0.2090 0.5607; 0.8908 0.2907 0.5606; 0.7552 0.5233 0.5392; 0.2534 0.9781 0.5383; 0.2769 0.4773 0.5382; 0.7771 0.0225 0.5378; 0.1398 0.7115 0.5169; 0.6417 0.7910 0.5160; 0.6394 0.2917 0.4776; 0.1395 0.2111 0.4775; 0.7774 0.5248 0.4561; 0.2771 0.9785 0.4556; 0.2546 0.4791 0.4552; 0.7538 0.0238 0.4548; 0.3889 0.7109 0.4333; 0.8896 0.7921 0.4327; 0.3929 0.2079 0.3942; 0.8926 0.2956 0.3942; 0.7492 0.5266 0.3734; 0.2495 0.9766 0.3731; 0.2753 0.4790 0.3721; 0.7756 0.0240 0.3719; 0.1241 0.7099 0.3482; 0.6238 0.7931 0.3480; 0.2075 0.2473 0.3091; 0.7076 0.2558 0.3091; 0.7192 0.5141 0.2900; 0.2193 0.9889 0.2899; 0.2393 0.4998 0.2868; 0.7395 0.0033 0.2867; 0.2967 0.2098 0.2282; 0.7965 0.2934 0.2281", "Zr": "0.0174 0.6367 0.7298; 0.4301 0.8578 0.7294; 0.5000 0.5939 0.6675; 0.9551 0.8995 0.6667; 0.9816 0.3877 0.6613; 0.4685 0.1111 0.6608; 0.5487 0.3840 0.5804; 0.0467 0.1147 0.5802; 0.0558 0.6226 0.5800; 0.5465 0.8801 0.5787; 0.9823 0.3878 0.4979; 0.4818 0.1152 0.4974; 0.4827 0.6146 0.4967; 0.9825 0.8868 0.4955; 0.5493 0.3798 0.4148; 0.0493 0.1237 0.4146; 0.0481 0.6173 0.4135; 0.5471 0.8848 0.4133; 0.4744 0.6115 0.3311; 0.9747 0.8915 0.3310; 0.9763 0.4125 0.3279; 0.4767 0.0905 0.3278; 0.4844 0.3482 0.2601; 0.9844 0.1551 0.2601", "N": "0.7277 0.7495 0.7015; 0.2259 0.7438 0.6850"}}, "notes_on_the_results": {"doubts": ["With the host's own atoms put back, the film with the dopants in the second layer relaxes in PET-MAD to 1.17 eV over the undoped film, so its values probably include a lasting rearrangement of the host.", "With the dopants in the second layer, the O vacancy has ended at or partly at the top face, so the values there include its own segregation.", "With the dopants in the middle, the bonds of a face's layer change by 0.33 Å, though the film passes our mark, so the values that count from it include that rearrangement."]}, "run_times": ["a crystal's r²SCAN+rVV10 relaxation in VASP, with steps from PET-MAD (24 atoms): 554 s on 16 vCPUs (AMD EPYC).", "a search of the faces with the learned potential PET-MAD, 6 runs (72 atoms): 166 to 593 s each on 16 vCPUs (AMD EPYC, Intel Xeon).", "a film's r²SCAN+rVV10 relaxation in VASP, with steps from PET-MAD, 16 runs (71 to 72 atoms): 684 to 2,225 s each on 16 vCPUs (AMD EPYC, Intel Xeon).", "relaxations with the learned potential PET-MAD, 4 runs (72 atoms): 52 to 106 s each on 8 vCPUs (AMD EPYC, Intel Xeon).", "a search of the dopants' sites with the learned potential PET-MAD, 12 runs (71 atoms): 196 to 620 s each on 32 vCPUs (Intel Xeon).", "a film's single points in VASP, in r²SCAN+rVV10, r²SCAN, PBEsol and the LDA, with Bader's charges by critic2, 4 runs (71 to 72 atoms): 1,736 to 2,283 s each on 16 vCPUs (AMD EPYC).", "a film's one-shot HSE06 single point in VASP, after one in r²SCAN+rVV10, 4 runs (71 to 72 atoms): 1,084 to 1,527 s each on 32 vCPUs (AMD EPYC, Intel Xeon).", "a crystal's single points in VASP, in r²SCAN+rVV10, r²SCAN, PBEsol and the LDA, with Bader's charges by critic2 (24 atoms): 323 s on 8 vCPUs (Intel Xeon).", "a crystal's one-shot HSE06 single point in VASP, after one in r²SCAN+rVV10 (24 atoms): 269 s on 16 vCPUs (AMD EPYC).", "a molecule's r²SCAN+rVV10 relaxation in VASP, and its single points in the other functionals, 2 runs (3 to 4 atoms): 344 to 457 s each on 16 vCPUs (AMD EPYC, Intel Xeon).", "a search of the dopants' sites with the learned potential PET-MAD, 2 runs (71 atoms): 22 to 38 s each on 8 vCPUs (Intel Xeon)."]}